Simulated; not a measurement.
{"formula": "Y3ScS6", "space_group": "R-3", "property": "elastic stiffness", "method": {"name": "r²SCAN, from the stresses under strains of about 1% with the atoms relaxed, at 0 K", "program": "dft", "known_error": "In our tests of r²SCAN on semiconductors and insulators without moments, the bulk modulus was typically 6% from the measured one (167 crystals), and the shear modulus 4%, mostly too high (57)."}, "notes": ["The constants are the independent ones, in Voigt's notation, with x along a and y in the plane of a and b.", "The first three moduli are a polycrystal's, as Hill's means of Reuss's and Voigt's bounds, and they give the sound speeds and the Debye temperature. The hydrostatic bulk modulus is a single crystal's, in the limit of zero pressure. The minimum conductivity is Cahill's estimate of what vibrations alone would carry in the same solid fully disordered, at high temperature, and isn't the crystal's.", "An elastically stable crystal can still have unstable vibrations.", "The remaining notes are on the crystal's structure and ground state.", "The gap in r²SCAN is typically 20 to 30% too narrow, by our tests."], "caution": "The crystal's structure or ground state is in some doubt; see the notes after the results.", "structure": {"cell": {"a": 11.283, "c": 13.362}, "sites": [["Y", "18f", 0.0504, 0.2712, 0.2008], ["Sc", "3a", 0, 0, 0], ["Sc", "3b", 0, 0, 0.5], ["S", "18f", 0.0208, 0.2049, 0.398], ["S", "18f", 0.0309, 0.1912, 0.882]], "relaxed_in": "r²SCAN", "starting_structure": "a calculated one from the Alexandria database"}, "values": {"bulk_modulus_GPa": 72.4, "shear_modulus_GPa": 27.2, "young_modulus_GPa": 72.5, "poisson_ratio": 0.33, "elastically_stable": true, "elastic_constants_GPa": {"C11": 113, "C12": 48.4, "C13": 57.7, "C33": 97.4, "C44": 26.8, "C14": -2.8, "C15": 4.5}, "density_g_per_cm3": 3.41, "hydrostatic_bulk_modulus_GPa": 72.4, "bulk_modulus_bounds_GPa": [72.4, 72.4], "shear_modulus_bounds_GPa": [26.5, 27.9], "universal_anisotropy_index": 0.26, "bulk_over_shear_modulus": 2.66, "young_moduli_along_x_y_z_GPa": [75.1, 75.1, 56.2], "linear_compressibilities_along_x_y_z_per_TPa": [4.37, 4.37, 5.09], "longitudinal_sound_speed_km_per_s": 5.65, "transverse_sound_speed_km_per_s": 2.82, "mean_sound_speed_km_per_s": 3.17, "debye_temperature_K": 325, "minimum_lattice_thermal_conductivity_W_per_m_K": 0.74}, "ground_state": {"method": "r²SCAN", "program": "dft", "energy_above_hull_meV_per_atom": 19, "magnetic_order": "none"}, "notes_on_the_results": {"notes": ["The remaining notes are on the crystal's structure and ground state.", "Another structure of this formula, one built by analogy with a form of Er₃ScS₆, in space group P2_1/m, lies 7 meV per atom below the crystal."]}, "run_times": {"this_property": ["r²SCAN relaxation in a fixed cell for the elastic constants, 5 runs (20 atoms, 54 k-points): from 12 s (3 steps) to 25 s (4 steps) on 16 vCPUs (AMD EPYC), summing to 1.7 min."]}}